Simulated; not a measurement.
{"formula": "C13H14CdCl2N2", "space_group": "P2/c", "property": "electric field gradients and quadrupole couplings", "method": {"name": "r²SCAN+rVV10", "program": "dft", "known_error": "In our tests on 74 crystals, 83 quadrupole couplings of various elements lay typically 10% from the measured ones, and within 25% four times in five, though small ones can be far off."}, "notes": ["The gradients are for atoms at rest. Vzz is the tensor's principal value of largest size. A coupling is the size of eQVzz/h, for the isotope's tabulated quadrupole moment Q (Stone, IAEA, INDC(NDS)-0833, 2021). A site's number counts its element's sites in the structure's order.", "Our tests had no ²H, and no ¹⁴N in a molecule. Where water or a CH₃, NH₃ or NH₄ group turns, a measured coupling is an average, and can be far smaller.", "The remaining notes are on the crystal's structure and ground state.", "The gap in r²SCAN+rVV10 is typically 20 to 30% too narrow, by our tests."], "structure": {"cell": {"a": 13.429, "b": 4.2, "c": 12.001, "beta": 109.1}, "sites": [["N", "4g", 0.1489, 0.2122, 0.203], ["H", "4g", 0.1197, 0.2946, 0.1184], ["H", "4g", 0.1728, 0.4044, 0.2571], ["H", "4g", 0.1901, 0.0957, 0.5308], ["H", "4g", 0.2928, 0.0291, 0.4051], ["H", "4g", 0.339, 0.4617, 0.5509], ["H", "4g", 0.4444, 0.3245, 0.9249], ["H", "4g", 0.4833, 0.2295, 0.173], ["Cd", "2e", 0, 0.0804, 0.25], ["C", "2f", 0.5, 0.3848, 0.25], ["C", "4g", 0.2336, 0.0034, 0.7159], ["C", "4g", 0.2464, 0.1458, 0.6169], ["C", "4g", 0.3038, 0.0756, 0.8273], ["C", "4g", 0.331, 0.3488, 0.6289], ["C", "4g", 0.3886, 0.2763, 0.8379], ["C", "4g", 0.4045, 0.4131, 0.739], ["Cl", "4g", 0.0746, 0.3736, 0.9]], "relaxed_in": "r²SCAN+rVV10", "starting_structure": "a measured one from the Crystallography Open Database"}, "values": {"sites": {"N": {"Vzz_1e21_V_per_m2": -6.02, "asymmetry": 0.4, "isotope": "14N", "quadrupole_coupling_size_MHz": 2.98, "highest_NQR_line_MHz": 2.53}, "H1": {"Vzz_1e21_V_per_m2": 3.24, "asymmetry": 0.12, "isotope": "2H", "quadrupole_coupling_size_MHz": 0.224, "highest_NQR_line_MHz": 0.175}, "H2": {"Vzz_1e21_V_per_m2": 3.38, "asymmetry": 0.12, "isotope": "2H", "quadrupole_coupling_size_MHz": 0.234, "highest_NQR_line_MHz": 0.182}, "H3": {"Vzz_1e21_V_per_m2": 2.83, "asymmetry": 0.09, "isotope": "2H", "quadrupole_coupling_size_MHz": 0.195, "highest_NQR_line_MHz": 0.151}, "H4": {"Vzz_1e21_V_per_m2": 2.88, "asymmetry": 0.08, "isotope": "2H", "quadrupole_coupling_size_MHz": 0.199, "highest_NQR_line_MHz": 0.153}, "H5": {"Vzz_1e21_V_per_m2": 2.86, "asymmetry": 0.07, "isotope": "2H", "quadrupole_coupling_size_MHz": 0.198, "highest_NQR_line_MHz": 0.152}, "H6": {"Vzz_1e21_V_per_m2": 2.88, "asymmetry": 0.07, "isotope": "2H", "quadrupole_coupling_size_MHz": 0.199, "highest_NQR_line_MHz": 0.153}, "H7": {"Vzz_1e21_V_per_m2": 2.75, "asymmetry": 0.01, "isotope": "2H", "quadrupole_coupling_size_MHz": 0.19, "highest_NQR_line_MHz": 0.143}, "Cd": {"Vzz_1e21_V_per_m2": -9.68, "asymmetry": 0.58}, "C1": {"Vzz_1e21_V_per_m2": -0.86, "asymmetry": 0.51}, "C2": {"Vzz_1e21_V_per_m2": -2.89, "asymmetry": 0.23}, "C3": {"Vzz_1e21_V_per_m2": 2.56, "asymmetry": 0.17}, "C4": {"Vzz_1e21_V_per_m2": 2.29, "asymmetry": 0.22}, "C5": {"Vzz_1e21_V_per_m2": 2.68, "asymmetry": 0.22}, "C6": {"Vzz_1e21_V_per_m2": 2.5, "asymmetry": 0.29}, "C7": {"Vzz_1e21_V_per_m2": 2.52, "asymmetry": 0.38}, "Cl": {"Vzz_1e21_V_per_m2": 6.59, "asymmetry": 0.73, "Vzz_axis": "at 76° to the line to its nearest atom, an H", "isotope": "35Cl", "quadrupole_coupling_size_MHz": 13.0, "highest_NQR_line_MHz": 7.06}}}, "ground_state": {"method": "r²SCAN+rVV10", "program": "dft", "energy_above_hull_meV_per_atom": 133, "magnetic_order": "none"}, "notes_on_the_results": {"notes": ["By Löwdin's projections, Cl's p orbital along the axis of Vzz holds 1.86 electrons, and the two across it 1.93 each on average. These counts move charge from anions to cations, so they compare only between sites with like neighbours, and to about 0.03 electron. In our tests an imbalance of under 0.2 electron followed the gradient poorly."]}, "run_times": {"this_property": ["r²SCAN+rVV10 single point with electric field gradients (64 atoms, 60 k-points): 19 s on 16 vCPUs (AMD EPYC).", "r²SCAN+rVV10 single point (64 atoms, 60 k-points): 40 s on 16 vCPUs (AMD EPYC).", "Together these used 16 vCPU-minutes."]}}